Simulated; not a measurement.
{"step": "SiFI3* → SiI3* + F*", "face": "TaSi₂(10-12)", "about": "Part of a network of reactions for the thermal atomic layer deposition of TaSi2 on itself. The slab was cut from the crystal at rev-vdW-DF2's lattice (a = 4.800, c = 6.586 Å), and is 7.6 Å thick, with its lowest 52% of atoms held and Si outermost. In rev-vdW-DF2 it had the lowest surface energy of 24 endings of 6 low-index faces that aren't polar, each in its smallest cell, at chemical potentials midway between those of the film's equilibria with its two neighbouring solids. In rev-vdW-DF2's tests of this slab with Cl, CO and an adatom, a finer k-mesh than the energies' moved an energy of adsorption by up to 0.009 eV (0.6%), a wider cell (where the site was the same) by 0.01 eV (0.7%), and more held layers by 0.06 eV (3.8%), where the percentages are of those energies' mean size.", "method": "Plane-wave PAW DFT in our DFT code. rev-vdW-DF2 made the structures and vibrations, from starts that learned potentials proposed, and r²SCAN+rVV10, optB88-vdW and RPBE are single points on those structures. optB88-vdW is close kin to rev-vdW-DF2, so their agreement shows little, and RPBE has no dispersion, so it binds large fragments too weakly. A star marks what is adsorbed. Each fragment is alone in its cell on a clean face, where a film that grows is crowded and rough. Energies are electronic, with no zero-point energy unless they say so. The slab is Ta27Si60, with its lowest 45 atoms held, in a cell of 1.53 nm² by 25 Å, with a dipole correction. Its k-mesh is 2×2 shifted for structures and 3×3 shifted for energies, which are extrapolated from a Gaussian smearing of 0.2 eV. Each energy had a search for lower electronic states. rev-vdW-DF2's also tested for a magnet, and the other methods have spin only where it found one. Wavenumbers are with the slab held still, so by the reduced mass the stretch of a bond to one of its atoms is too low, by up to about half where that atom is much the lighter. Reactants and products are each at their lowest found, and apart, from runs that aren't among those timed here. For a metal complex that any cycle doses, a whole silane, H2, O2, O3 and N2O, that is only among the forms in which it lands from the gas. Free molecules and solids were relaxed in rev-vdW-DF2 too, in cells and meshes of their own, and each method has one cutoff for them and the slab. Atoms count as bonded within 1.22 times the sum of their covalent radii plus 0.1 Å, and hollows of different stacking aren't told apart.", "search": "The learned potential PET-MAD began 36 scans and 80 guesses with the bonds half made, and refined the lowest. Another learned potential climbed from 32 copies of the lowest tops. DFT tried 1 of the lowest paths, and a lower one may exist. Moves between sites and conformers are taken to be faster than the step. One calculator jumped between all these structures, which is the likely cause of any warning on its trajectory's energy.", "known_errors": ["Against 15 barriers of small molecules on Ru, Rh, Ir and NiAl, derived from measurements (three are those of functionals that match molecular beams, one of them RPBE), the mean absolute error was 0.41 eV (46% of the mean size) in rev-vdW-DF2, 0.50 (55%) in r²SCAN+rVV10, 0.35 (39%) in optB88-vdW and 0.16 (18%) in RPBE. On average rev-vdW-DF2 put the 7 from the gas 0.56 eV (77%) too low, the 5 splittings on the surface 0.29 eV (31%) too low and the 3 recombinations 0.28 eV (22%) too high. In rev-vdW-DF2, 29 differences between them of over 0.2 eV (0.87 on average) were 58% off, and 86% had the right sign. So rev-vdW-DF2 missed our pass mark (0.2 eV and 25%, with differences under 50% off and 85% right in sign). RPBE met it. Trends between faces are barely tested. No measured case had a halogen, a precursor or a large ligand, or was on Mo or a silicide.", "A random 162 steps were searched again on PET-MAD alone, about three times as hard and from another seed. In rev-vdW-DF2 its top was over 0.1 eV lower (about 14% of a typical barrier) in 24, and that much higher in 11. Only 10 of the lower ones were converged saddles that lead to the products, and those were at most 0.5 eV lower.", "As a test of the program alone, VASP made r²SCAN+rVV10 single points on the same structures for 1099 steps of smaller fragments without spin. Its barriers differed from our DFT code's by a mean 0.004 eV (0.6% of their mean size), and by at most 0.03."], "outcome": "On the lowest proposed path DFT couldn't converge this step's saddle, so the barrier is only an estimate, which may be too high or too low. The top is no stationary point: DFT relaxed it with its reacting coordinates held where PET-MAD's path was highest, and with springs on any other bond within the adsorbate that was about to part. Its distances from the slab were held too, as a first relaxation slid away from that point or was otherwise unsound. ", "reaction_energy_eV": {"rev-vdW-DF2": -0.93, "r²SCAN+rVV10": -0.82, "optB88-vdW": -0.82, "RPBE": -0.66, "range": "0.27 eV, 33% of their mean size (0.11 eV without RPBE)", "signs": "agree"}, "in_rev-vdW-DF2": {"apart": {"SiFI3*": "no bond to the slab", "F*": "F to 1 Si", "SiI3*": "Si to 1 Ta; I to 1 Si and 1 Ta"}, "at_the_top": {"bonds_to_the_slab_Å": {"I4–Ta(s)": [2.94], "I4–Si(s)": [3.11]}, "own_bonds_Å": {"F1–Si2": 1.63, "Si2–I3": 2.45, "Si2–I4": 2.59, "Si2–I5": 2.46}, "bader_charge_e": -0.17, "bader_charges_e": {"F1": -0.88, "Si2": 1.82, "I3": -0.44, "I4": -0.26, "I5": -0.41}, "work_function_eV": {"clean": 4.94, "with_it": 4.64}, "d_band_centre_of_the_bonded_atoms_when_clean_eV": 0.62, "largest_move_of_a_slab_atom_Å": 0.11, "wavenumbers_cm-1": "6 17 21 30 40 58 63 85 94 149 178 222 366 393 772", "structure_Å": "F1 0.00 0.00 2.02; Si2 -1.22 0.30 3.05; I3 -0.54 -0.84 5.11; I4 -3.35 -0.86 2.16; I5 -1.39 2.73 3.42; Ta(s) -2.72 -0.98 -0.71; Si(s) -5.08 -2.21 -0.05"}}, "notes": ["SiFI3* is taken as it lands from the gas, with no full bond from its Si to the slab. A form with one may be much lower, and may be the one in which it lands on another face.", "Past the top further bonds part, to give SiI2* + F* + I*, so the path doesn't end at the equation's products, and any backward rate follows only from detailed balance.", "In RPBE the reactant lies above the free molecule at this structure, so that method's rates here mean little."], "run_times": ["a search for a fragment's poses with the learned potential PET-MAD (92 atoms): 554 s on 16 vCPUs (Intel Xeon).", "a search for a step's saddles with the learned potential PET-MAD (92 atoms): 3,368 s on 16 vCPUs (Intel Xeon).", "rev-vdW-DF2 search for a saddle and its ends in our DFT code, with the learned potential PET-MAD choosing the steps (92 atoms): 7,025 s on 16 vCPUs (Intel Xeon).", "rev-vdW-DF2 relaxation of a slab in our DFT code (87 atoms): 36 s on 16 vCPUs (AMD EPYC).", "rev-vdW-DF2 single point on a slab in our DFT code, with a search for lower electronic states, 3 runs (87 to 92 atoms): 24 to 474 s each on 16 vCPUs (AMD EPYC, Intel Xeon).", "r²SCAN+rVV10 single point on a slab in our DFT code, with a search for lower electronic states, 2 runs (87 to 92 atoms): 135 to 296 s each on 16 vCPUs (AMD EPYC, Intel Xeon).", "optB88-vdW single point on a slab in our DFT code, with a search for lower electronic states, 2 runs (87 to 92 atoms): 43 to 93 s each on 16 vCPUs (AMD EPYC, Intel Xeon).", "RPBE single point on a slab in our DFT code, with a search for lower electronic states, 2 runs (87 to 92 atoms): 48 to 56 s each on 16 vCPUs (AMD EPYC).", "searches for saddles and their ends with a learned potential, and not DFT (92 atoms): 21 s on one shared H100.", "rev-vdW-DF2 relaxation of a held top in our DFT code, with the learned potential PET-MAD choosing the steps (92 atoms): 125 s on 16 vCPUs (AMD EPYC).", "rev-vdW-DF2 force constants of an adsorbate by finite differences in our DFT code (92 atoms): 1,297 s on 16 vCPUs (Intel Xeon)."]}